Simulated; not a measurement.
{"formula": "RhSn2", "space_group": "Cmce", "property": "Mössbauer parameters", "of": {"nucleus": "119Sn"}, "method": {"name": "r²SCAN", "program": "dft", "known_error": "In our tests its isomer shifts missed 27 measured ones by 0.12 mm/s on average, and its splittings were typically a quarter off, and too large for tin(II)."}, "notes": ["The parameters are for atoms at rest. The splitting has the sign of eQVzz, for the excited nucleus's tabulated quadrupole moment Q of −132 mb (Stone, IAEA, INDC(NDS)-0833, 2021). A site's number counts its element's sites in the structure's order.", "The isomer shift is against CaSnO₃ or SnO₂, from the density at the nucleus by a straight line that is fitted to measured shifts. How well it ranks similar crystals hasn't been tested.", "Spin–orbit coupling is left out, which can move the gradients at and beside Sn. In our tests it moved some heavy elements' by next to nothing, and Bi's in Bi₂Se₃ by over half."], "structure": {"cell": {"a": 12.292, "b": 6.325, "c": 6.328}, "sites": [["Rh", "8d", 0.118, 0, 0], ["Sn", "8e", 0.25, 0.247, 0.25], ["Sn", "8f", 0, 0.1636, 0.6634]], "relaxed_in": "r²SCAN", "starting_structure": "a calculated one from the Materials Project"}, "values": {"sites": {"Sn1": {"isomer_shift_mm_per_s": 1.81, "quadrupole_splitting_mm_per_s": 0.45, "Vzz_1e21_V_per_m2": -5.38, "asymmetry": 0.08, "Vzz_axis": "at 45° to its shortest bond (to Rh)"}, "Sn2": {"isomer_shift_mm_per_s": 1.98, "quadrupole_splitting_mm_per_s": 1.03, "Vzz_1e21_V_per_m2": -12.3, "asymmetry": 0.2, "Vzz_axis": "at 36° to its shortest bond (to Rh)"}}, "mean_isomer_shift_mm_per_s": 1.9}, "ground_state": {"method": "r²SCAN", "program": "dft", "energy_above_hull_meV_per_atom": 0, "magnetic_order": "none"}, "notes_on_the_results": {"notes": ["By Löwdin's projections, Sn1's valence shell holds 1.37 s and 2.52 p electrons, of which the p orbital along the axis of Vzz holds 0.88 electrons, and the two across it 0.82 each on average; Sn2's valence shell holds 1.43 s and 2.55 p electrons, of which the p orbital along the axis of Vzz holds 0.95 electrons, and the two across it 0.80 each on average. These counts move charge from anions to cations, so they compare only between sites with like neighbours, and to about 0.03 electron. So small an imbalance says little about the gradient. In a few test crystals an s electron was worth about +3.6 mm/s of shift, and a p electron −0.4."]}, "run_times": {"this_property": ["r²SCAN single point with electric field gradients, 2 runs (12 atoms): 8 s (360 k-points) and 17 s (768 k-points) on 16 vCPUs.", "r²SCAN single point (12 atoms, 360 k-points): 8 s on 16 vCPUs (AMD EPYC).", "Together these used 8.8 vCPU-minutes."]}}